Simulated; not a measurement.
{"formula": "CrRh2Pt8", "space_group": "C2/m", "property": "Bader charges", "method": {"name": "r²SCAN, with Bader's analysis of the density", "program": "our DFT code", "known_error": "In our tests on over 100 crystals, our DFT code's and VASP's mean charges of an element differed by 0.01 e in the median, and by about 0.3 e at most, in perchlorates, where our DFT code's match a calculation with all the electrons."}, "notes": ["Sites are numbered by element in the order of the structure's list, and are given only where an element's atoms differ by 0.05 e or more.", "A Bader charge is not an oxidation state: in a salt it's usually smaller, and in an alloy it also counts how the atoms share the space.", "Our own script averages the atoms' charges, and gives any maximum of the density on a bond between two like atoms of a non-metal or metalloid to those atoms.", "Electrons between the atoms, as in an electride, count as an atom's unless the density has a maximum there.", "The values leave out spin–orbit coupling.", "The remaining notes are on the crystal's structure and ground state.", "r²SCAN puts the magnetic metals Cr, Fe and Co too low in energy beside many of their compounds, so one that has been made can seem unstable, most of all where that element is among its competing phases.", "The magnetic orders were compared without spin–orbit coupling, which is strong on Rh, and can change which is lowest.", "r²SCAN can give a metal moments that are too large, or that the real one lacks, and can choose the wrong order."], "structure": {"cell": {"a": 14.081, "b": 3.897, "c": 6.188, "beta": 105.36}, "sites": [["Cr", "2a", 0, 0, 0], ["Rh", "4i", 0.2741, 0, 0.3686], ["Pt", "4i", 0.0916, 0, 0.4476], ["Pt", "4i", 0.1815, 0, 0.9128], ["Pt", "4i", 0.3644, 0, 0.8167], ["Pt", "4i", 0.4535, 0, 0.2686]], "relaxed_in": "r²SCAN", "starting_structure": "a calculated one from the Alexandria database"}, "values": {"mean_charges_e": {"Cr": 1.21, "Rh": 0.25, "Pt": -0.21}, "charges_of_unlike_sites_e": {"Pt1": -0.19, "Pt2": -0.19, "Pt3": -0.25, "Pt4": -0.23}, "mean_basin_volumes_Å3": {"Cr": 9.3, "Rh": 13.5, "Pt": 15.9}}, "ground_state": {"method": "r²SCAN", "program": "our DFT code", "energy_above_hull_meV_per_atom": 8, "magnetic_order": "ferrimagnetic"}, "run_times": {"this_property": ["Our DFT code, r²SCAN single point with Bader charges (11 atoms, 600 k-points, spin-polarised): 70 s on 16 vCPUs (AMD EPYC)."]}}